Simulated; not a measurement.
{"formula": "Ho7FeI12", "space_group": "R-3", "property": "relaxed structure and formation energy", "method": {"name": "r²SCAN+rVV10", "program": "our DFT code"}, "notes": ["A learned potential took the relaxation's first steps, and DFT finished it. No distortion of lower symmetry was looked for, except any that an order of spins or orbitals brings, so the crystal may be unstable against one.", "The hull is built from a list of measured and predicted phases of these elements, in the same method. Most of those were relaxed by a learned potential and then loosely by DFT, which in a few left the potential's cell as it was.", "A label such as Ho1 counts that element's sites, in the structure's order.", "Our list of phases has no other structure of this formula, so none was compared.", "Ho is calculated as trivalent, with its 4f electrons held in the core, so their moment and levels are left out. Its PAW file is pslibrary's, regenerated with an added f projector that was set by agreement with VASP.", "Holding 4f in the core leaves false steps in formation energy from one lanthanide to the next. The energy above the hull mostly cancels these steps. A frozen 4f shell overstates the lanthanides' contraction. In our r²SCAN tests against measured cells, insulators' volumes were typically 2% too large with Pr or Nd and 1 to 2% too small with Dy to Tm, against 0.5% too large with Y, La or Lu.", "Without a U, the gap in r²SCAN+rVV10 of a compound with moments on an open d shell can be several times too narrow.", "r²SCAN+rVV10 can choose the wrong magnetic order, or give one to a crystal that really has none."], "caution": "Some of these results are doubtful; see the notes after them.", "values": {"formation_energy_eV_per_atom": -1.353, "energy_above_hull_meV_per_atom": 0, "band_gap_eV": 0.19, "gap_is_direct": false, "least_direct_gap_eV": 0.25, "density_g_per_cm3": 6.37, "volume_Å3_per_atom": 35.63, "magnetic_order_without_4f_moments": "ferrimagnetic", "kind_of_order_is_decided_in_this_method": false, "net_moment_without_4f_moments_μB_per_formula_unit": 1.0, "dimensions_of_bonding": 3, "is_polar": false, "nearest_neighbours_Å": {"Ho–Fe": 2.57, "Ho–I": 3.01}, "neighbours": {"Ho1": "6 I at 3.01 Å [HoI₆ octahedron]", "Ho2": "1 Fe at 2.57 Å, 5 I at 3.07 to 3.34 Å and 4 Ho (2 at 3.57 and 2 at 3.69 Å)", "Fe": "6 Ho at 2.57 Å [octahedron]", "I1": "3 Ho (1 at 3.07, 1 at 3.10 and 1 at 3.34 Å)", "I2": "3 Ho (1 at 3.01, 1 at 3.15 and 1 at 3.16 Å)"}, "lowest_mixture_of_other_formulas": [{"formula": "Ho12Fe2I17", "space_group": "P-1", "share_of_atoms": 0.734, "formation_energy_eV_per_atom": -1.256, "structure_is_by_analogy": true}, {"formula": "HoI3", "space_group": "R-3", "share_of_atoms": 0.263, "formation_energy_eV_per_atom": -1.611, "structure_is_by_analogy": true}, {"formula": "Fe", "share_of_atoms": 0.003}], "energy_above_that_mixture_meV_per_atom": -7}, "measured": ["Measured at an unlisted temperature: a = 15.297 Å and c = 10.625 Å (Daub and Meyer, Acta Crystallographica E, 2009; COD 2220940). The relaxed volume is 0.7% smaller. In the measured cell, the relaxed fractional coordinates put every atom within 0.04 Å of its measured place.", "Measured: density 6.323 g/cm³ (single crystal, 293 K, X-ray density, single-crystal X-ray diffraction).", "Measured: volume 35.89 Å³/atom (293 K, diffraction)."], "structure": {"cell": {"a": 15.264, "c": 10.596}, "sites": [["Ho", "3a", 0, 0, 0], ["Ho", "18f", 0.0432, 0.1559, 0.3645], ["Fe", "3b", 0, 0, 0.5], ["I", "18f", 0.0168, 0.587, 0.1609], ["I", "18f", 0.0508, 0.1809, 0.8379]], "relaxed_in": "r²SCAN+rVV10", "before_relaxation": {"source": "a measured one from the Crystallography Open Database", "space_group": "R-3", "cell": {"a": 15.297, "c": 10.625}, "sites": [["Ho", "3a", 0, 0, 0], ["Ho", "18f", 0.0436, 0.1574, 0.3619], ["Fe", "3b", 0, 0, 0.5], ["I", "18f", 0.0166, 0.587, 0.16], ["I", "18f", 0.0514, 0.1816, 0.8394]]}}, "notes_on_the_results": {"notes": ["Through its 6 I, Ho1 shares edges with 6 Ho. Through its 5 I, Ho2 shares edges with 2 Ho, and corners with 6 Ho (Ho–I–Ho 71 to 169°). That count leaves out Fe.", "The formation energy is relative to hcp Ho (taken without spin, though weak 5d moments would lower that metal by about 20 meV per atom in r²SCAN with 4f frozen), ferromagnetic bcc Fe and solid I₂.", "The relaxed crystal is itself among the listed phases, one from the Materials Project, and the Materials Project or the COD lists a sample in its space group.", "The magnetic order is undecided, since an order that lay near or below parallel spins in rougher runs has no final run on this structure.", "A distortion to a lower symmetry strains the crystal by up to 0.4% and shifts atoms by up to 0.07 Å, which is averaged out in the structure that is given.", "The band gap is indirect, from a point near k = (0.27, 0.19, 0.03) to a point near k = (0.13, −0.1, 0.36). At their nearest, the two edges' k-points lie 0.27 Å⁻¹ apart. Both edges of the gap belong to the minority spin. The least direct gap within one spin lies at a point near k = (0.22, 0.22, 0). The calculation leaves out spin–orbit coupling, which may narrow or close its gap. In our tests on 207 iodides, it took 0.2 eV off the gap in the median, and up to 0.5. Here k is in the reciprocal axes of the conventional cell.", "Its bands and formation energy have no values with spin–orbit coupling, since VASP, which has to add it for this crystal, doesn't find our DFT code's moments in r²SCAN."], "on_the_method": {"known_error": "On compounds with a large volume per atom in our tests, it missed measured formation enthalpies by 0.06 eV per atom and volumes by 1.7% on average. Its competing phases and elements may have used any of our builds. Put on one zero, their energies agreed within 0.13 meV per atom in nine of ten, but about one magnetic run in fifty ended in another state."}}, "run_times": {"relaxation_and_ground_state": ["Our DFT code, r²SCAN+rVV10 single point, 4 runs (20 atoms, 3×3×3 k-mesh, spin-polarised): from 22 s (light settings) to 1.9 min on 4 vCPUs, summing to 5.2 min.", "Our DFT code, r²SCAN+rVV10 single point, 12 runs: from 11 s (20 atoms, 54 k-points, light settings) to 2.6 min (40 atoms, 32 k-points, spin-polarised, light settings) on 16 vCPUs, summing to 13 min.", "Our DFT code, r²SCAN+rVV10 relaxation, 12 runs (spin-polarised): from 38 s (20 atoms, 3×3×3 k-mesh, 8 steps) to 13 min (40 atoms, 80 k-points, 11 steps) on 16 vCPUs, summing to 36 min.", "Our DFT code, r²SCAN+rVV10 single point with band energies, 3 runs (20 atoms, 4×4×4 k-mesh, spin-polarised): from 86 s (bands at 38 k-points) to 2.5 min (bands at 126 k-points) on 16 vCPUs (AMD EPYC), summing to 5.7 min."]}}